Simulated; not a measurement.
{"formula": "C30H22Fe2N4O4", "space_group": "P-1", "property": "band gap", "method": {"name": "HSE06, without phonons or spin–orbit coupling, but for the values that name the coupling", "program": "dft", "known_error": "In our tests on crystals of molecules or rare-gas atoms, HSE06's gap was 2 to 4.6 eV narrower than our G₀W₀'s and 3.8 narrower than one measured band gap, though 0.3 above one edge of absorption."}, "notes": ["If this gap lies between the filled and the empty d levels of Fe, HSE06 may overstate it, since in pyrite it sets such levels over 1 eV farther apart than GW does (Zhang and Jiang, 2021, Front. Chem. 9, 747972).", "Coordinates of k are in the reciprocal axes of the conventional cell."], "structure": {"cell": {"a": 7.731, "b": 9.117, "c": 10.146, "alpha": 112.35, "beta": 91.75, "gamma": 112.69}, "sites": [["N", "2i", 0.0163, 0.4637, 0.2244], ["N", "2i", 0.2104, 0.4905, 0.5205], ["H", "2i", 0.0473, 0.0834, 0.8411], ["H", "2i", 0.0642, 0.1251, 0.4397], ["H", "2i", 0.1681, 0.8288, 0.3039], ["H", "2i", 0.2256, 0.0761, 0.0399], ["H", "2i", 0.2921, 0.039, 0.5757], ["H", "2i", 0.3272, 0.6534, 0.9831], ["H", "2i", 0.3159, 0.005, 0.7991], ["H", "2i", 0.3558, 0.3812, 0.0169], ["H", "2i", 0.4092, 0.0717, 0.2411], ["H", "2i", 0.4059, 0.6624, 0.2452], ["H", "2i", 0.4441, 0.3902, 0.2712], ["Fe", "2i", 0.231, 0.337, 0.7367], ["C", "2i", 0.0313, 0.3314, 0.2024], ["C", "2i", 0.0374, 0.7407, 0.2225], ["C", "2i", 0.0539, 0.4457, 0.8261], ["C", "2i", 0.0773, 0.2145, 0.8538], ["C", "2i", 0.1987, 0.2136, 0.5167], ["C", "2i", 0.227, 0.5162, 0.9299], ["C", "2i", 0.2402, 0.3723, 0.9471], ["C", "2i", 0.2362, 0.6352, 0.537], ["C", "2i", 0.2867, 0.4002, 0.567], ["C", "2i", 0.3189, 0.1695, 0.589], ["C", "2i", 0.346, 0.0433, 0.0225], ["C", "2i", 0.3968, 0.003, 0.887], ["C", "2i", 0.4493, 0.0405, 0.1356], ["C", "2i", 0.4599, 0.4719, 0.6715], ["C", "2i", 0.4791, 0.328, 0.6841], ["O", "2i", 0.0607, 0.212, 0.1969], ["O", "2i", 0.2432, 0.7676, 0.5406]], "relaxed_in": "r²SCAN+rVV10", "starting_structure": "a measured one from the Crystallography Open Database"}, "values": {"band_gap_eV": 4.74, "gap_type": "indirect, but nearly direct", "valence_top_at": "zone-boundary point k = (0.5, 0, −0.5)", "conduction_bottom_at": "zone-boundary point k = (0, 0.5, −0.5)", "least_direct_gap_eV": 4.76, "least_direct_gap_at": "zone-boundary point k = (0, 0.5, −0.5)", "band_gap_with_spin_orbit_eV": 4.72}, "ground_state": {"method": "r²SCAN+rVV10", "program": "dft", "energy_above_hull_meV_per_atom": 278, "band_gap_eV": 3.14, "magnetic_order": "none"}, "notes_on_the_results": {"notes": ["The gap with spin–orbit coupling is HSE06's, less the 0.02 eV that the coupling takes from the gap in r²SCAN on this structure."]}, "run_times": {"this_property": ["HSE06 single point with band energies (62 atoms, 12 k-points, bands at 10 k-points): 97 s on 16 vCPUs (Intel Xeon).", "r²SCAN single point, 2 runs (62 atoms): 25 s (3×3×3 k-mesh) and 55 s (80 k-points) on 16 vCPUs (Intel Xeon).", "r²SCAN single point with band energies, 2 runs (62 atoms, 3×3×3 k-mesh): 36 s (bands at 63 k-points) and 41 s (bands at 94 k-points) on 16 vCPUs (Intel Xeon).", "r²SCAN+SOC single point with band energies (62 atoms, 3×3×3 k-mesh, with a search for the band edges over many further k-points): 63 s on 16 vCPUs (Intel Xeon).", "Together these used 85 vCPU-minutes.", "Of these, the runs added for a study of the band edges with spin–orbit coupling (methods run: r²SCAN, r²SCAN+SOC) used 59 vCPU-minutes.", "A calculation may also rest on runs that weren't added for it."]}}